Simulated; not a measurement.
{"what": "The least recoil energy that knocks O off a surface, as in sputtering and in the ion step of plasma atomic layer etching", "surface": "bare Al(111), then modified (added O: 12 in the cell, or 14.5 per nm²)", "kick": "It's given to the O atom, along the outward normal.", "series": "Other records change the material, its ending, the modifier, its coverage, the kicked atoms or the angle.", "method": "Born–Oppenheimer molecular dynamics in plane-wave PAW DFT, with r²SCAN in VASP, a cutoff of 400 eV and no dipole correction. It has a shifted 2×2 mesh, Gaussian smearing of 0.2 eV, whose free energy it follows, and the PAW files Al and O.", "search": "The kicked atoms are given one common velocity, and the rest start still, at 0 K. Velocity Verlet moves them on VASP's forces, with no thermostat and a time step that keeps each move under about 0.1 Å. As bonds stretch, the electrons are solved again from spin-polarised starts, and a lower state is taken. A trial near the threshold then goes back to about where that state became the lower. The energy that it still gains is added to the outward motion of the kicked atoms and their ligands. A trial ends once the leading atom has turned back, or has come clear, with whatever it carries, by 2.5 Å more than the covalent radii's sum and at least 4 Å, or by 0.8 Å less once it's over the whole slab and pulled by under 0.2 eV/Å. One that does neither in 1.6 ps or 700 steps, or that nears the slab's next image, counts as not leaving. One that is clear counts as leaving if it has energy to spare. That is its kinetic energy along the normal, less the binding that remains and the numerical drift of the total energy, of which a hot molecule, or one with atoms that weren't kicked, is charged only its rise's share. The binding comes from the slab and the fragment calculated apart, each neutral and as it stands. Kicks are tried until one that takes it off and one that doesn't lie within 6%. That assumes that a stronger kick never does less, which can fail where the atom runs into others or can take them with it. Where that seemed likely, a weaker kick was tried too.", "limits": "This is one site and one direction, and counts only the first flight. What leaves is taken to be neutral, and the electrons stay in their lowest state that was found. Their total spin is free to change, which a real flight may be too quick for, and would then cost more. There are no vibrations, which would spread the threshold, and no spin–orbit coupling, which would lower it for a heavy open-shell atom. It isn't the ion energy at which sputtering begins, since an ion passes on only part of its energy, and that has to be turned outwards.", "check_against_measurements": "Three thresholds in r²SCAN were checked against electron-beam damage. A threshold's largest part is the energy to free an atom, which was checked by 24 elements' cohesive energies, without zero-point or spin–orbit terms. In r²SCAN those are a mean of 0.36 eV (6%) off, and the differences between elements 0.51 eV (25%), of which 94% have the right sign. The three thresholds meet the marks that were set beforehand, but those differences miss theirs, of 20%, so a comparison between elemental solids is rough. Its bonds to other elements weren't checked.", "slab": "Al₆₀O₁₂, over 83 Å². The slab was cut from the bulk crystal, with 5 atomic layers. The lowest 2 are held at the bulk's places. The modified layer is the lowest, in r²SCAN+rVV10 in our DFT code, of those that learned potentials proposed after 20,474 trial structures. A plasma leaves a layer that is less ordered, and often thicker. Its lattice is r²SCAN+rVV10's, from our DFT code. Its free atoms were relaxed in r²SCAN in VASP, to a largest force of 0.03 eV/Å.", "threshold_in_r²SCAN": {"eV": 10.9, "between_eV": [10.83, 11.43], "found": "where the spare energy vanishes, by interpolation", "the_O_leaves_just_above_it_as": "O", "ratio_to_the_frozen_removal_energy": 1.26}, "the_kicked_atoms": {"about": "In r²SCAN, before the kick. Bonds are judged by distance, up to 1.25 times the covalent radii's sum, but none is counted between a compound's cations, and only one for an H on a non-metal. Bader's charges scatter by about 0.1 e between like atoms.", "kicked_mass_Da": 16.0, "depth_of_the_O_under_the_highest_atom_Å": 0.0, "bonds_to_the_rest_Å": {"O–Al": [1.78, 1.78, 1.78]}, "Bader_charges_e": {"the_kicked_O": -1.7, "mean_of_the_atoms_that_hold_it": {"Al": 2.0}}}, "frozen_removal_energy": {"about": "The energy to take the kicked atoms far away with every atom frozen, theirs and the slab's, as single points on the r²SCAN structure. The slab and the free atoms are each neutral, and each the lowest that a few starting spins led to. The other methods start from r²SCAN's electronic states, and only rVV10 has long-range dispersion. Nothing relaxes, so it's more than a desorption energy.", "eV": {"r²SCAN": 8.67, "r²SCAN+rVV10": 8.76, "PBEsol": 8.88, "RPBE": 7.9}, "the_methods": "agree that it costs energy", "spread_eV": 0.98, "spread_%_of_r²SCAN's": 11.3, "moments_in_r²SCAN_μB": {"free O": 2, "the slab that is left": 0.0}}, "trials_in_r²SCAN": [{"kick_eV": 10.83, "outcome": "O comes clear, but would fall back", "after_fs": 111, "steps_calculated": 58, "highest_rise_Å": 4.05, "kinetic_energy_along_the_normal_eV": 0.06, "binding_that_remains_eV": 0.35, "spare_eV": -0.14, "drift_of_the_total_energy_%_of_the_kick": -1.4}, {"kick_eV": 11.43, "outcome": "O leaves", "after_fs": 61, "steps_calculated": 46, "highest_rise_Å": 3.73, "kinetic_energy_along_the_normal_eV": 1.31, "binding_that_remains_eV": 0.29, "spare_eV": 1.11, "gained_by_changes_of_spin_state_eV": 0.01, "drift_of_the_total_energy_%_of_the_kick": -0.8}, {"kick_eV": 12.44, "outcome": "O leaves", "after_fs": 54, "steps_calculated": 47, "highest_rise_Å": 3.92, "kinetic_energy_along_the_normal_eV": 2.4, "binding_that_remains_eV": 0.2, "spare_eV": 2.34, "gained_by_changes_of_spin_state_eV": 0.25, "drift_of_the_total_energy_%_of_the_kick": -1.2}], "the_slowest_flight_that_left": {"about": "In r²SCAN, after the kick of 11.43 eV. The rise, the kinetic energy and the pull are along the normal, for the centre of mass of the kicked atoms with any ligands that hung on them, less any that have broken away. Their moment is that within the PAW spheres, which hold only part of it.", "columns": ["fs", "rise_Å", "kinetic_energy_eV", "the_cell's_potential_energy_eV", "pull_back_eV_per_Å", "moment_μB"], "rows": [[4.69, 0.54, 9.84, 1.56, 5.38, 0.0], [10.04, 1.07, 6.58, 4.52, 6.1, 0.0], [15.58, 1.51, 4.15, 6.51, 4.33, 0.58], [24.03, 2.04, 2.75, 7.67, 1.61, 1.02], [34.04, 2.57, 2.02, 8.49, 1.12, 1.18], [43.59, 3.02, 1.62, 9.08, 0.84, 1.28], [56.41, 3.55, 1.35, 9.19, 0.24, 1.33]], "hardest_pull_eV_per_Å": 6.52, "at_a_rise_of_Å": 0.89, "as_O_comes_clear": {"angle_from_the_normal_deg": 1, "kinetic_energy_of_its_sideways_motion_eV": 0.0, "kinetic_energy_of_the_slab_eV": 0.88, "largest_move_of_an_atom_of_the_slab_Å": 0.56}}, "least_energy_of_a_particle_that_could_give_the_kick": {"about": "By the kinematics of one elastic head-on collision, from the r²SCAN threshold. They hold only for one direct hit from behind the atom, as by an electron that has crossed a thin foil, and aren't thresholds for a plasma's ions.", "an_ion_eV": {"He": 17.0, "Ne": 11.0, "Ar": 13.3, "Kr": 20.2, "Xe": 28.1}, "an_electron_keV": 74.1}, "tests_of_the_method": {"The frozen removal energy in r²SCAN on a shifted 4×4 mesh": {"eV": 8.63, "difference_eV": -0.04, "difference_%": -0.4}}, "structure": {"about": "In Å, with atoms counted from 0.", "cell": [[9.77, 0.0, 0.0], [-4.885, 8.461, 0.0], [0.0, 0.0, 24.0]], "symbols": ["Al", "Al", "Al", "Al", "Al", "Al", "Al", "Al", "Al", "Al", "Al", "Al", "Al", "Al", "Al", "Al", "Al", "Al", "Al", "Al", "Al", "Al", "Al", "Al", "Al", "Al", "Al", "Al", "Al", "Al", "Al", "Al", "Al", "Al", "Al", "Al", "Al", "Al", "Al", "Al", "Al", "Al", "Al", "Al", "Al", "Al", "Al", "Al", "Al", "Al", "Al", "Al", "Al", "Al", "Al", "Al", "Al", "Al", "Al", "Al", "O", "O", "O", "O", "O", "O", "O", "O", "O", "O", "O", "O"], "positions": [[-1.628, 2.82, 2.0], [-1.628, 5.64, 2.0], [-4.071, 7.051, 2.0], [0.814, 1.41, 2.0], [0.814, 4.23, 2.0], [3.256, 0.0, 2.0], [3.256, 2.82, 2.0], [3.256, 5.64, 2.0], [0.814, 7.051, 2.0], [5.699, 1.41, 2.0], [5.699, 4.23, 2.0], [8.141, 0.0, 2.0], [-0.814, 1.41, 4.303], [-0.814, 4.23, 4.303], [-3.256, 5.64, 4.303], [1.628, 0.0, 4.303], [1.628, 2.82, 4.303], [-0.814, 7.051, 4.303], [4.071, 1.41, 4.303], [4.071, 4.23, 4.303], [1.628, 5.64, 4.303], [6.513, 0.0, 4.303], [6.513, 2.82, 4.303], [4.071, 7.051, 4.303], [-0.009, -0.013, 6.647], [-0.009, 2.807, 6.647], [-2.451, 4.217, 6.647], [-2.451, 7.037, 6.647], [2.434, 1.397, 6.647], [-0.009, 5.627, 6.647], [4.876, -0.013, 6.647], [4.876, 2.807, 6.647], [2.434, 4.217, 6.647], [2.434, 7.037, 6.647], [7.319, 1.397, 6.647], [4.876, 5.627, 6.647], [-4.076, 7.043, 8.961], [0.808, 1.403, 8.961], [-1.634, 2.813, 8.961], [-1.634, 5.633, 8.961], [3.251, -0.008, 8.96], [0.808, 4.223, 8.961], [0.808, 7.043, 8.961], [5.693, 1.402, 8.961], [3.251, 2.812, 8.961], [3.251, 5.633, 8.96], [8.136, -0.008, 8.961], [5.693, 4.223, 8.961], [-3.268, 5.623, 11.332], [1.616, -0.017, 11.332], [-0.826, 1.393, 11.332], [-0.826, 4.213, 11.332], [-0.826, 7.033, 11.332], [1.616, 2.803, 11.332], [1.616, 5.623, 11.332], [6.501, -0.017, 11.332], [4.059, 1.393, 11.332], [4.059, 4.213, 11.332], [4.059, 7.034, 11.332], [6.501, 2.803, 11.332], [-0.012, 5.623, 12.048], [7.315, 1.393, 12.047], [-4.897, 5.623, 12.048], [2.431, 4.213, 12.047], [-2.454, 7.034, 12.047], [2.431, 1.393, 12.047], [4.873, 2.803, 12.048], [2.43, 7.034, 12.047], [-0.012, -0.017, 12.048], [-2.454, 4.213, 12.048], [4.873, -0.017, 12.047], [-0.012, 2.803, 12.048]], "held_atoms": [0, 1, 2, 3, 4, 5, 6, 7, 8, 9, 10, 11, 12, 13, 14, 15, 16, 17, 18, 19, 20, 21, 22, 23], "kicked_atoms": [60], "direction_of_the_kick": [0, 0, 1], "moves_of_over_0.2_Å_by_the_end_of_the_trial_at_11.43_eV": {"Al 51": [0.07, 0.12, 0.47], "Al 52": [0.08, -0.11, 0.54], "Al 54": [-0.14, 0.01, 0.54], "O 60": [0.02, 0.03, 3.73]}}, "run_times": ["r²SCAN relaxation in VASP (72 atoms): 566 s on 32 vCPUs (AMD EPYC).", "single point in VASP (r²SCAN), 7 runs (71 to 72 atoms): 118 to 489 s each on 32 vCPUs (AMD EPYC).", "single points of a free atom or molecule in VASP, in several spin states (r²SCAN) (1 atoms): 37 s on 16 vCPUs (AMD EPYC).", "a leg of a r²SCAN trajectory in VASP, 6 runs (72 atoms): 1,842 to 10,225 s each on 32 vCPUs (AMD EPYC, Intel Xeon).", "single points in VASP (r²SCAN, r²SCAN+rVV10, PBEsol, RPBE), 2 runs (71 to 72 atoms): 175 to 220 s each on 32 vCPUs (AMD EPYC).", "single points of a free atom or molecule in VASP, in several spin states (r²SCAN, r²SCAN+rVV10, PBEsol, RPBE) (1 atoms): 45 s on 16 vCPUs (AMD EPYC).", "r²SCAN single point in VASP, with Bader's charges by critic2 (72 atoms): 140 s on 32 vCPUs (AMD EPYC)."]}